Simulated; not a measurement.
{"formula": "La3FeAu", "space_group": "C2/m", "property": "relaxed structure and formation energy", "method": {"name": "r²SCAN", "program": "our DFT code", "known_error": "On magnetic metals in our tests, it missed measured formation enthalpies by 0.08 eV per atom and volumes by 2% on average. Its competing phases and elements may have used any of our builds. Put on one zero, their energies agreed within 0.13 meV per atom in nine of ten, but about one magnetic run in fifty ended in another state."}, "notes": ["A learned potential took the relaxation's first steps, and DFT finished it. No distortion of lower symmetry was looked for, except any that an order of spins or orbitals brings, so the crystal may be unstable against one.", "The values with spin–orbit coupling rest on a further run, with no atom moved and the spins started along c. All the others leave it out. In our tests on six compounds, our DFT code and VASP differed by 0.01 eV per atom on average in the coupling's effect on the formation energy.", "The hull is built from a list of measured and predicted phases of these elements, in the same method. Most of those were relaxed by a learned potential and then loosely by DFT, which in a few left the potential's cell as it was.", "In our tests the cohesive energies of 22 transition metals missed by 0.4 eV per atom on average, and a compound carries its elements' errors in proportion.", "The states at the Fermi level are averaged over about 0.1 eV.", "A label such as La1 counts that element's sites, in the structure's order.", "The formation energy is relative to double hcp La, ferromagnetic bcc Fe and fcc Au.", "Our list of phases has no other structure of this formula, so none was compared.", "r²SCAN puts the magnetic metals Cr, Fe and Co too low in energy beside many of their compounds, so one that has been made can seem unstable, most of all where that element is among its competing phases. In our tests, the formation energies of CoSb, Co₂P, Zr₂Co, HfCo₂, FeGe, FeSi and Cr₃Si lay about 0.1 to 0.2 eV per atom above measured ones, but those of Pt's alloys with Cr or Fe (CrPt₃, FePt, FePt₃ and Fe₃Pt) lay about as far below.", "r²SCAN can give a metal moments that are too large, or that the real one lacks, and can choose the wrong order."], "caution": "Some of these results are doubtful; see the notes after them.", "structure": {"cell": {"a": 16.764, "b": 3.974, "c": 8.677, "beta": 93.06}, "sites": [["La", "4i", 0.0547, 0, 0.3123], ["La", "4i", 0.2329, 0, 0.6956], ["La", "4i", 0.4033, 0, 0.0518], ["Fe", "4i", 0.2189, 0, 0.0477], ["Au", "4i", 0.4057, 0, 0.4237]], "relaxed_in": "r²SCAN", "before_relaxation": {"source": "a calculated one from the Alexandria database", "space_group": "C2/m", "cell": {"a": 16.493, "b": 3.936, "c": 8.657, "beta": 92.79}, "sites": [["La", "4i", 0.0509, 0, 0.3063], ["La", "4i", 0.24, 0, 0.6975], ["La", "4i", 0.4001, 0, 0.0476], ["Fe", "4i", 0.221, 0, 0.0422], ["Au", "4i", 0.4037, 0, 0.4243]]}}, "values": {"formation_energy_eV_per_atom": -0.263, "energy_above_hull_meV_per_atom": 116, "cohesive_energy_eV_per_atom": 4.24, "band_gap_eV": 0.0, "states_at_fermi_level_per_eV_per_atom": 0.89, "unenhanced_sommerfeld_coefficient_mJ_per_K2_per_mol_of_atoms": 2.09, "density_g_per_cm3": 7.7, "volume_Å3_per_atom": 28.87, "magnetic_order": "antiferromagnetic", "kind_of_order_is_decided_in_this_method": false, "net_moment_μB_per_formula_unit": 0.0, "formation_energy_with_spin_orbit_eV_per_atom": -0.273, "band_gap_with_spin_orbit_eV": 0.0, "states_at_fermi_level_with_spin_orbit_per_eV_per_atom": 0.89, "dimensions_of_bonding": 3, "is_polar": false, "nearest_neighbours_Å": {"Fe–Fe": 2.41, "La–Fe": 2.95, "La–Au": 3.08}, "neighbours": {"La1": "4 Au (2 at 3.08 and 2 at 3.37 Å), 1 Fe at 3.68 Å and 9 La at 3.82 to 4.08 Å", "La2": "3 Fe (2 at 3.06 and 1 at 3.08 Å), 3 Au (2 at 3.19 and 1 at 3.83 Å) and 9 La at 3.81 to 4.09 Å", "La3": "3 Fe (2 at 2.95 and 1 at 3.09 Å), 1 Au at 3.23 Å and 9 La at 3.41 to 3.97 Å", "Fe": "2 Fe at 2.41 Å (111° apart) and 7 La (6 at 2.95 to 3.09 and 1 at 3.68 Å)", "Au": "8 La (7 at 3.08 to 3.37 and 1 at 3.83 Å) and 1 Au at 3.36 Å"}, "lowest_mixture_of_other_formulas": [{"formula": "La2Au", "space_group": "Pnma", "share_of_atoms": 0.6, "formation_energy_eV_per_atom": -0.632, "structure_is_from": "the Materials Project"}, {"formula": "Fe", "share_of_atoms": 0.2}, {"formula": "La", "share_of_atoms": 0.2}], "energy_above_that_mixture_meV_per_atom": 116}, "notes_on_the_results": {"notes": ["The magnetic order is undecided, since the lowest states are too close to rank with confidence."]}, "run_times": {"relaxation_and_ground_state": ["The learned potential PET-OMat, first guess at the structure, which DFT may not use (10 atoms): 7 s on 4 vCPUs (Intel Xeon).", "Our DFT code, r²SCAN single point, 2 runs (10 atoms): 23 s (150 k-points, light settings) and 36 s (36 k-points, spin-polarised) on 4 vCPUs (AMD EPYC).", "Our DFT code, r²SCAN single point, 17 runs (spin-polarised): from 23 s (10 atoms, 160 k-points, light settings) to 3.4 min (40 atoms, 100 k-points) on 16 vCPUs (AMD EPYC), summing to 18 min.", "Our DFT code, r²SCAN relaxation, 3 runs (spin-polarised): from 78 s (20 atoms, 80 k-points, 5 steps) to 6.6 min (40 atoms, 100 k-points, 6 steps) on 16 vCPUs (AMD EPYC), summing to 9.2 min.", "Our DFT code, r²SCAN single point with band energies (20 atoms, 200 k-points, bands at 140 k-points, spin-polarised): 3.7 min on 16 vCPUs (AMD EPYC).", "Our DFT code, r²SCAN single point with density of states (20 atoms, 32 k-points, 256-point k-mesh for the density of states, spin-polarised): 93 s on 16 vCPUs (AMD EPYC).", "Our DFT code, r²SCAN+SOC single point with density of states (20 atoms, 32 k-points, 256-point k-mesh for the density of states): 4.1 min on 16 vCPUs (AMD EPYC).", "Together these used 9.9 vCPU-hours."]}}